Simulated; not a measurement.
{"formula": "Ba3Bi2Sb4", "space_group": "C2/m", "property": "plasma frequency and Fermi velocity", "method": {"name": "r²SCAN+rVV10", "program": "The DFT code and BoltzTraP2 26.3.1", "known_error": "In our tests on 28 metals, its plasma frequencies missed the measured ones by 13% in the median and were mostly too high, most of all in the magnets Fe and FeSn, at 1.7 and 2.6 times the measured."}, "notes": ["BoltzTraP2 interpolated the bands from 466 irreducible k-points. The sums over the Fermi surface are at 300 K, without spin–orbit coupling. The plasma frequency is Drude's, unscreened. All electrons are taken to have one mean free path λ, which isn't calculated. Correlations that make electrons heavier are left out."], "values": {"plasma_frequency_eV": 2.53, "rms_fermi_velocity_1e5_m_per_s": 7.26, "resistivity_times_mean_free_path_1e-16_ohm_m2": 59.5, "lowest_plasma_frequency_eV": 1.17, "highest_plasma_frequency_eV": 3.03, "resistivity_times_mean_free_path_along_best_axis_1e-16_ohm_m2": 42.0, "resistivity_times_mean_free_path_along_worst_axis_1e-16_ohm_m2": 190}, "structure": {"cell": {"a": 13.274, "b": 5.131, "c": 10.178, "beta": 105.18}, "sites": [["Ba", "2a", 0, 0, 0], ["Ba", "4i", 0.3371, 0, 0.3311], ["Bi", "4i", 0.3707, 0, 0.7109], ["Sb", "4i", 0.0372, 0, 0.3764], ["Sb", "4i", 0.2929, 0, 0.9673]], "relaxed_in": "r²SCAN+rVV10", "starting_structure": "a calculated one from the Alexandria database"}, "ground_state": {"method": "r²SCAN+rVV10", "program": "dft", "energy_above_hull_meV_per_atom": 93, "magnetic_order": "none"}, "notes_on_the_results": {"notes": ["The plasma frequency is 3.03 eV along b, 2.95 at 14° from [10−1] and 1.17 along [101], with a root mean square of 2.53. On their own k-mesh, these sums have 0.17 states per eV and atom at the Fermi level.", "The resistivity times λ is 42.0 × 10⁻¹⁶ Ω m² along b, 47.0 at 14° from [10−1] and 190 along [101], with a harmonic mean of 59.5."]}, "run_times": {"this_property": ["r²SCAN+rVV10 single point with band energies, 5 runs (9 atoms, 162 k-points): from 14 s (bands at 208 k-points) to 25 s (bands at 466 k-points) on 16 vCPUs, summing to 95 s.", "BoltzTraP2, band interpolation and Boltzmann transport, 3 runs (9 atoms): from 3 s (7 bands, 69 irreducible k-points) to 3 s (7 bands, 466 irreducible k-points) on 4 vCPUs (AMD EPYC), summing to 9 s.", "Together these used 26 vCPU-minutes."]}}